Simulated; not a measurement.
{"formula": "RhIrPt6", "space_group": "P4/mmm", "property": "optical response and colour of a metal", "method": {"name": "r²SCAN", "program": "dft", "known_error": "In our tests on 21 metals, its reflectance near 633 nm missed the measured one by 4 percentage points in the median, but by 19 to 28 in copper, TiN and AuAl₂, and in an earlier test by 38 in VN."}, "notes": ["The spectrum is that of independent particles, without local fields or spin–orbit coupling. The free electrons' damping isn't calculated, but taken as 0.1 eV. The transitions between bands are smeared by 0.1 eV, and their lifetimes, which would smooth peaks and dips, are left out.", "A reflectance is a flat surface's at normal incidence, and the colour is that of its mirror reflection in daylight. They and ε are means over polarisations. The film is free-standing and has that mean ε, and the sunlight is AM1.5G. The sphere is far smaller than the wavelength, and a value for a range is a mean over photon energy.", "The lowest plasmon is taken as the first energy at which ε₁ rises through zero with an ε₂ under 2, or under 5 if that zero is sharp."], "structure": {"cell": {"a": 3.91, "c": 7.827}, "sites": [["Rh", "1a", 0, 0, 0], ["Ir", "1b", 0, 0, 0.5], ["Pt", "1c", 0.5, 0.5, 0], ["Pt", "1d", 0.5, 0.5, 0.5], ["Pt", "4i", 0, 0.5, 0.2506]], "relaxed_in": "r²SCAN", "starting_structure": "a calculated one from the Alexandria database"}, "values": {"unscreened_plasma_energy_of_free_electrons_eV": 7.22, "least_unscreened_plasma_energy_over_polarisations_eV": 6.76, "polarisation_of_plasmon_and_onset": "none, as they are those of the mean ε", "lowest_plasmon_eV": null, "interband_onset_eV": null, "reflectance_percent": {"450 nm": 74, "550 nm": 77, "633 nm": 79, "650 nm": 80}, "permittivity_at_633_nm": {"ε1": -25, "ε2": 23}, "interband_ε2": {"0.5 eV": 118, "0.75 eV": 66, "1 eV": 50, "1.25 eV": 40, "1.5 eV": 34, "2 eV": 22, "3 eV": 12, "5 eV": 4.2}, "plasmonic_quality_−ε1/ε2_at_633_nm": 1.1, "colour_CIELAB": {"L*": 90, "a*": 0, "b*": 2, "C*": 2}, "sunlight_absorbed_by_an_opaque_piece_percent": 18, "daylight_through_a_10_nm_film_percent": 15, "width_of_hyperbolic_range_eV": 0.0, "absorption_of_a_small_sphere_in_water_um2_per_um3": {"400 to 700 nm": 9.1, "700 to 1350 nm": 1.7}, "mean_interband_ε2_from_800_to_2500_nm": 55}, "ground_state": {"method": "r²SCAN", "program": "dft", "energy_above_hull_meV_per_atom": 51, "magnetic_order": "none"}, "notes_on_the_results": {"notes": ["The free electrons' plasma energy is 7.22 eV (7.4 across c and 6.8 along c). The mean ε₁ first rises through zero at 6.61 eV, but with an ε₂ of 3.0 that is too damped to count as a plasmon. With such a loss a zero counts only if its width is under a fifth of its energy, and this one's width is 2.41 eV. The mean ε has no plasmon up to 24 eV.", "The mean ε₂ of the transitions between bands is already over 1 at 0.3 eV, the lowest energy that is looked at, so no onset is given.", "The absorption of a small sphere of it in water has no strong, clear peak between 0.5 and 5 eV, but rises to 126 μm² per μm³ by 5 eV. The sphere's plasmon needs ε₁ near −3.5 and a small ε₂."]}, "run_times": {"this_property": ["r²SCAN single point with independent-particle optics (8 atoms, 486 k-points, 150 bands, k·p interpolation between the k-points): 3.2 min on 4 vCPUs (Intel Xeon)."]}}